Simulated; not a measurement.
{"formula": "Pb5Zr3Ti2O15", "space_group": "Cmm2", "property": "quasiparticle band gap", "method": {"name": "G₀W₀ from r²SCAN with the DFT code's correction for the incomplete basis, without phonons or spin–orbit coupling, but for the values that name the coupling", "program": "The DFT code, with the basis correction from", "known_error": "In our tests on 28 compounds of Ti, V or Cr, G₀W₀ from r²SCAN with the basis correction and the self-energy's diagonal alone missed 9 measured band gaps by 0.3 eV on average (by 6% in the median) and by 0.9 at worst, and was too wide in 7 and too narrow in 2. It lay from 0.27 eV below to 2.61 eV above the 19 measured optical gaps, which excitons can lower, and differed from them by 32% in the median. Spin–orbit coupling was included in 24 of those tests."}, "notes": ["For the gap with spin–orbit coupling, each band edge is moved as the coupling moves it in r²SCAN.", "G₀W₀'s conduction bottom may be another state than r²SCAN's. So any part of the coupling's effect that comes from lowering that bottom, and not from raising the valence top, may not apply.", "Excitons absorb light below this gap: by some tens of meV in a covalent semiconductor, by up to several tenths of an eV in an oxide, and by 1 to 4 eV where molecular ions or separate groups, such as NO₂⁻ or VO₄³⁻, hold them.", "Coordinates of k are in the reciprocal axes of the conventional cell."], "structure": {"cell": {"a": 5.692, "b": 28.484, "c": 4.302}, "sites": [["Pb", "2a", 0, 0, 0], ["Pb", "4e", 0, 0.2032, 0.0131], ["Pb", "4e", 0, 0.3966, 0.0047], ["Zr", "2b", 0, 0.5, 0.5668], ["Zr", "4e", 0, 0.1037, 0.5698], ["Ti", "4e", 0, 0.2977, 0.5634], ["O", "2b", 0, 0.5, 0.1096], ["O", "4c", 0.25, 0.25, 0.6586], ["O", "4e", 0, 0.1043, 0.1116], ["O", "4e", 0, 0.2967, 0.1571], ["O", "8f", 0.2369, 0.3457, 0.6532], ["O", "8f", 0.2477, 0.0516, 0.6505]], "relaxed_in": "r²SCAN", "starting_structure": "a calculated one from the Alexandria database"}, "values": {"band_gap_eV": 3.69, "gap_type": "indirect", "valence_top_at": "zone-boundary point k = (0.5, 0.5, 0)", "conduction_bottom_at": "zone-boundary point k = (0, 0, 0.5)", "least_direct_gap_eV": 4.28, "least_direct_gap_at": "zone-boundary point k = (0, 0, 0.5)", "numerical_error_eV": 0.26, "quasiparticle_weight_at_valence_top": 0.77, "quasiparticle_weight_at_conduction_bottom": 0.83, "gap_between_the_same_states_in_r²SCAN_eV": 2.81, "gap_between_the_same_states_with_bare_exchange_eV": 9.6, "band_gap_with_spin_orbit_eV": 3.62, "least_direct_gap_with_spin_orbit_eV": 4.22}, "ground_state": {"method": "r²SCAN", "program": "dft", "energy_above_hull_meV_per_atom": 31, "band_gap_eV": 2.6, "band_gap_with_spin_orbit_eV": 2.53, "magnetic_order": "none"}, "notes_on_the_results": {"notes": ["G₀W₀ changes the order of the bands at the bottom's k-point: another state there starts 0.21 eV lower in r²SCAN, but G₀W₀ lifts it further.", "On 72 k-points, with the screening and the empty bands cut off at 100 eV, G₀W₀'s gap is an unconverged 3.18 eV between the final edge states. Extrapolating the mesh, from 25 and 72 points, changes that by 0.00 eV. The DFT code's own correction for the incomplete basis, taken from two further runs on 25 k-points, one without it and one with it and with the program's own choice of bands and screening cutoff, changes it by +0.51 eV. The numerical error is about ±0.26 eV, mostly from the basis. The basis's share of that error isn't measured for this crystal, but is taken as 40% of the correction, and at least 0.25 eV.", "The compact d levels of Ti converge very slowly with the basis in GW, so where they form a band edge, the gap rests on the DFT code's correction for that basis, and may be off by a few tenths of an eV. Its accuracy isn't established for Ti, where the error may be larger.", "As is usual, this G₀W₀ takes only the self-energy's diagonal, and linearises the quasiparticle equation. The weights Z are from the runs without the basis correction.", "The DFT code gives the quasiparticle levels and their correction for the basis, and our own scripts extrapolate them in k-points and interpolate them onto a denser mesh of k-points."]}, "run_times": {"this_property": ["G₀W₀@r²SCAN quasiparticle energies with their ground state (25 atoms, 9 k-points, 902 bands, 100 eV screening cutoff): 1.7 min on 4 vCPUs (AMD EPYC).", "G₀W₀@r²SCAN quasiparticle energies with their ground state (25 atoms, 25 k-points, 902 bands, 100 eV screening cutoff): 2.3 min on 16 vCPUs (AMD EPYC).", "G₀W₀@r²SCAN quasiparticle energies with their ground state (25 atoms, 72 k-points, 902 bands, 100 eV screening cutoff): 7.0 min on 60 vCPUs (Intel Xeon).", "r²SCAN single point with band energies, 3 runs (25 atoms, 30 k-points): from 18 s (bands at 2 k-points) to 26 s (bands at 10 k-points) on 4 vCPUs, summing to 67 s.", "G₀W₀@r²SCAN quasiparticle energies without the basis correction, with their ground state (25 atoms, 25 k-points, 902 bands, 100 eV screening cutoff): 5.7 min on 4 vCPUs (Intel Xeon).", "G₀W₀@r²SCAN quasiparticle energies with the basis correction, with their ground state (25 atoms, 25 k-points, 610 bands, 100 eV screening cutoff): 6.5 min on 4 vCPUs (Intel Xeon).", "r²SCAN+SOC single point with band energies (25 atoms, 30 k-points, with a search for the band edges over many further k-points): 52 s on 16 vCPUs (AMD EPYC).", "Together these used 8.8 vCPU-hours."]}}